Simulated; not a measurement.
{"formula": "TiP2Se6", "space_group": "R3", "property": "refractive index and optical absorption", "method": {"name": "r²SCAN+rVV10 by independent particles, moved to HSE06's gap, without excitons, local fields, phonons or spin–orbit coupling", "program": "dft", "known_error": "In our tests on 54 crystals with direct gaps over 1.2 eV, it missed the refractive index measured below the gap by 3% on average, while Abbe numbers were about a quarter too high, and absorption near the edge was often only half the measured."}, "notes": ["Local fields would lower the index and the absorption most for light polarised perpendicular to its layers. In our tests on four layered semiconductors, that index less the one within the layers was 0.2 to 0.6 too high, so a large birefringence may be half the real one, and a small one many times too small or of the wrong sign.", "The onsets share the error of HSE06's gap. In our tests on 150 semiconductors to which it gave 1 to 4 eV, HSE06 missed the measured gap by 0.3 eV on average, and was up to about 1 eV too narrow in ionic ones.", "Coordinates of k are in the reciprocal axes of the conventional cell.", "The remaining notes are on the crystal's structure and ground state.", "The gap in r²SCAN+rVV10 is typically 20 to 30% too narrow, by our tests."], "values": {"refractive_index_at_long_wavelengths": 2.99, "electronic_permittivity": 8.95, "refractive_index_at_589_nm": 4.0, "refractive_index_at_589_nm_by_polarisation": {"across c": 4.22, "along c": 3.53}, "birefringence_at_long_wavelengths": 0.388, "birefringence_at_589_nm": 0.691, "abbe_number": null, "onset_of_direct_absorption_at_1_per_μm_eV": 2.0, "onset_above_band_gap_eV": 0.06, "onset_of_direct_absorption_at_10_per_μm_eV": 2.03, "direct_absorption_at_589_nm_per_μm": 11, "efficiency_of_an_ideal_solar_cell_0.5_μm_thick_by_direct_absorption_percent": 22.1}, "structure": {"cell": {"a": 6.348, "c": 19.896}, "sites": [["Ti", "3a", 0, 0, 0], ["P", "3a", 0, 0, 0.2775], ["P", "3a", 0, 0, 0.3873], ["Se", "9b", 0.0178, 0.3722, 0.7506], ["Se", "9b", 0.0202, 0.6453, 0.5817]], "relaxed_in": "r²SCAN+rVV10", "starting_structure": "a calculated one from the Alexandria database"}, "ground_state": {"method": "r²SCAN+rVV10", "program": "dft", "energy_above_hull_meV_per_atom": 0, "magnetic_order": "none"}, "notes_on_the_results": {"notes": ["Every transition is moved up by 0.59 eV, which makes the least direct gap 2.00 eV, as in HSE06. The band gap in HSE06 is 1.94 eV, and without phonons nothing is absorbed between the two.", "The transition across r²SCAN+rVV10's least direct gap, at a point near k = (0.55, −0.28, 0.39), is weak: its Kane energy 2|p|²/m is 0.42 eV, as a mean over polarisations (0.43 across c and 0.42 along c). The first transition at that point whose mean Kane energy is 1 eV or more lies 1.91 eV higher. But absorption is strong just above that gap, so the transition across the least direct gap doesn't describe the edge.", "Up to 9 eV, the mean ε₂, smoothed, has peaks of 12 at 2.5 eV and 11 at 5.0 eV.", "Light of 589 nm lies above the direct gap, so the index there is the real part of a complex one, which we haven't tested and which can change fast with the wavelength. The mean index doesn't rise from 656 nm to 486, where it is 3.74 and 3.11, so it has no Abbe number.", "Sunlight (AM1.5G) offers 16.1 mA/cm² above the band gap of 1.94 eV, of which a film 500 nm thick on a mirror, with no reflection at its front, absorbs 14.7 by direct transitions. With only the radiative loss of a perfect absorber with that gap, a film's efficiency would be 22.1%."]}, "run_times": {"this_property": ["HSE06 single point with band energies (9 atoms, 81 k-points, bands at 6 k-points): 50 s on 16 vCPUs (AMD EPYC).", "r²SCAN+rVV10 single point with independent-particle optics, 2 runs (9 atoms, 81 k-points): 42 s (1 k-point for the optics, 20 empty bands) and 5.1 min (48 empty bands) on 4 vCPUs (AMD EPYC).", "Together these used 36 vCPU-minutes."]}}